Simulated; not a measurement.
{"formula": "Sr2NiSn2", "space_group": "C2/m", "property": "Bader charges", "method": {"name": "r²SCAN, with Bader's analysis of the density", "program": "our DFT code", "known_error": "In our tests on over 100 crystals, our DFT code's and VASP's mean charges of an element differed by 0.01 e in the median, and by about 0.3 e at most, in perchlorates, where our DFT code's match a calculation with all the electrons."}, "notes": ["Sites are numbered by element in the order of the structure's list, and are given only where an element's atoms differ by 0.05 e or more.", "A Bader charge is not an oxidation state: in a salt it's usually smaller, and in an alloy it also counts how the atoms share the space.", "Our own script averages the atoms' charges, and gives any maximum of the density on a bond between two like atoms of a non-metal or metalloid to those atoms.", "Electrons between the atoms, as in an electride, count as an atom's unless the density has a maximum there.", "The values leave out spin–orbit coupling."], "structure": {"cell": {"a": 11.895, "b": 4.64, "c": 11.519, "beta": 118.14}, "sites": [["Sr", "4i", 0.0038, 0, 0.1639], ["Sr", "4i", 0.1883, 0, 0.6102], ["Ni", "4i", 0.2858, 0, 0.1514], ["Sn", "4i", 0.3189, 0, 0.9382], ["Sn", "4i", 0.4934, 0, 0.628]], "relaxed_in": "r²SCAN", "starting_structure": "a calculated one from the Alexandria database"}, "values": {"mean_charges_e": {"Sr": 1.32, "Ni": -0.71, "Sn": -0.97}, "charges_of_unlike_sites_e": {"Sn1": -0.59, "Sn2": -1.34}, "mean_basin_volumes_Å3": {"Sr": 21.2, "Ni": 21.9, "Sn": 37.9}}, "ground_state": {"method": "r²SCAN", "program": "our DFT code", "energy_above_hull_meV_per_atom": 85, "magnetic_order": "none"}, "run_times": {"this_property": ["Our DFT code, r²SCAN single point with Bader charges (10 atoms, 384 k-points): 22 s on 16 vCPUs (AMD EPYC)."]}}